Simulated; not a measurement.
{"formula": "CsRuSe2", "space_group": "C2/c", "property": "Bader charges", "method": {"name": "r²SCAN+rVV10, with Bader's analysis of the density", "program": "our DFT code", "known_error": "In our tests on over 100 crystals, our DFT code's and VASP's mean charges of an element differed by 0.01 e in the median, and by about 0.3 e at most, in perchlorates, where our DFT code's match a calculation with all the electrons."}, "notes": ["A Bader charge is not an oxidation state: in a salt it's usually smaller, and in an alloy it also counts how the atoms share the space.", "Our own script averages the atoms' charges, and gives any maximum of the density on a bond between two like atoms of a non-metal or metalloid to those atoms.", "The remaining notes are on the crystal's structure and ground state.", "r²SCAN+rVV10 can choose the wrong magnetic order, or give one to a crystal that really has none."], "caution": "The crystal's structure or ground state is in some doubt; see the notes after the results.", "values": {"mean_charges_e": {"Cs": 0.79, "Ru": 0.37, "Se": -0.58}, "mean_basin_volumes_Å3": {"Cs": 37.0, "Ru": 19.0, "Se": 34.0}}, "structure": {"cell": {"a": 7.798, "b": 12.143, "c": 5.62, "beta": 111.24}, "sites": [["Cs", "4e", 0, 0.1383, 0.25], ["Ru", "4e", 0, 0.4996, 0.25], ["Se", "8f", 0.189, 0.3886, 0.0942]], "relaxed_in": "r²SCAN+rVV10", "starting_structure": "a calculated one, made by putting other elements into a structure from the Materials Project or the Crystallography Open Database and relaxing it with the learned potential PET-OMat"}, "ground_state": {"method": "r²SCAN+rVV10", "program": "our DFT code", "energy_above_hull_meV_per_atom": 96, "magnetic_order": "antiferromagnetic"}, "notes_on_the_results": {"notes": ["The remaining notes are on the crystal's structure and ground state.", "Calculated moments can open a gap as narrow as this crystal's in one that is really a metal, as r²SCAN's do in TaSe₂, though a real gap may also be wider.", "The ground state leaves out spin–orbit coupling, which is strong on Ru, and can change or remove the moments, and with them the order and any gap."]}, "run_times": {"this_property": ["Our DFT code, r²SCAN+rVV10 single point with Bader charges (8 atoms, 175 k-points, spin-polarised): 60 s on 16 vCPUs (Intel Xeon)."]}}